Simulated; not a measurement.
{"formula": "BaRhAs2", "space_group": "Cmcm", "property": "electric field gradients and quadrupole couplings", "method": {"name": "r²SCAN", "program": "dft", "known_error": "In our tests on 74 crystals, 83 quadrupole couplings of various elements lay typically 10% from the measured ones, and within 25% four times in five, though small ones can be far off."}, "notes": ["The gradients are for atoms at rest. Vzz is the tensor's principal value of largest size. A coupling is the size of eQVzz/h, for the isotope's tabulated quadrupole moment Q (Stone, IAEA, INDC(NDS)-0833, 2021). A site's number counts its element's sites in the structure's order."], "caution": "Some of these results are doubtful; see the notes after them.", "values": {"sites": {"Ba": {"Vzz_1e21_V_per_m2": 1.32, "asymmetry": 0.07, "isotope": "137Ba", "quadrupole_coupling_size_MHz": 7.5, "highest_NQR_line_MHz": 3.76}, "Rh": {"Vzz_1e21_V_per_m2": 4.0, "asymmetry": 0.68}, "As1": {"Vzz_1e21_V_per_m2": -22.8, "asymmetry": 0.73, "Vzz_axis": "along a", "isotope": "75As", "quadrupole_coupling_size_MHz": 171, "highest_NQR_line_MHz": 92.9}, "As2": {"Vzz_1e21_V_per_m2": -10.7, "asymmetry": 0.54, "Vzz_axis": "along b", "isotope": "75As", "quadrupole_coupling_size_MHz": 80.5, "highest_NQR_line_MHz": 42.2}}}, "structure": {"cell": {"a": 4.656, "b": 17.219, "c": 4.564}, "sites": [["Ba", "4c", 0, 0.1034, 0.25], ["Rh", "4c", 0, 0.3093, 0.25], ["As", "4c", 0, 0.453, 0.25], ["As", "4c", 0, 0.7498, 0.25]], "relaxed_in": "r²SCAN", "starting_structure": "a calculated one from the Alexandria database"}, "ground_state": {"method": "r²SCAN", "program": "dft", "energy_above_hull_meV_per_atom": 50, "magnetic_order": "none"}, "notes_on_the_results": {"notes": ["By Löwdin's projections, As1's p orbital along the axis of Vzz holds 1.38 electrons, and the two across it 1.05 each on average; As2's p orbital along the axis of Vzz holds 1.28 electrons, and the two across it 1.09 each on average. These counts move charge from anions to cations, so they compare only between sites with like neighbours, and to about 0.03 electron. In our tests such counts followed large changes of a gradient, but not always those of about 10%.", "At Ba and Rh, a coarser mesh of k-points may change the gradient by up to a quarter, or by 0.04 × 10²¹ V/m² where it is small."]}, "run_times": {"this_property": ["r²SCAN single point with electric field gradients, 2 runs (8 atoms): 11 s (1,050 k-points) and 20 s (2,160 k-points) on 16 vCPUs (AMD EPYC).", "r²SCAN single point (8 atoms, 512 k-points): 47 s on 4 vCPUs (AMD EPYC).", "Together these used 11 vCPU-minutes."]}}